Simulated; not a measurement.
{"material": "NiAl(110) on Ta-ended Ta₂AlC(0001) (211 MAX structure)", "family": "metal films on conducting carbides and nitrides", "design": {"metal": "NiAl(110)", "substrate": "Ta2AlC(0001):Ta"}, "interface": "NiAl(110) on Ta-ended Ta₂AlC(0001) (211 MAX structure)", "metal_structure": "caesium chloride", "model": "A clean film on a clean face, at 0 K. It is strained to a common cell with at least six of its atoms to a layer, and never to a smaller one or a multiple of that, even where the two lattices match, so it usually meets the face at many different sites. The work of adhesion is the work to part them, or twice the metal's surface energy if that is less. The contact angle follows from it by the Young–Dupré equation.", "method": "r²SCAN+rVV10 with PAW at 450 eV, in the DFT code. The learned potential PET-MAD searched for the face's reconstruction and the film's placing, and DFT relaxed the lowest that it found, with the ceramic's lower half held and the film's outer layers rigid. There is no dipole correction. Each material's crystal and surface energy, and an insulator's band edges, were calculated once beforehand, and aren't among this design's timed runs.", "check_against_measurements": {"summary": "The work of adhesion was compared with published wetting, mostly read at second hand (Samsonov 1980, Xiao 1996, Nicholas 1998, Frage 2002, and others). Nearly all is of liquid drops, whose works were divided by 0.78, the median ratio of the liquids' measured tensions to the calculated surface energies. Only six pairs on these crystals were scored, too few for a verdict. Changes between Ag, Cu, Co and Ni on TiN were 0.89 J/m² off, against 1.68 for predicting none. The one change of substrate was 2.7 J/m² off, against a single doubtful angle for Co on ZrN, so the least change is supported only for a change of metal. On TiN and TiC, Ag, Cu, Co and Sn came out 0.5 to 1.2 J/m² too high. Pairs that reacted in the laboratory or were disputed were left out, though some are allowed here, such as Co on TiC. The angle was not scored, and the height is unchecked. Those six are all on the rock salt structure. Two that were found later, Cu on Mo₂C and Ag on Ti₂SnC, were missed by 0.1 and 0.2 J/m². The second was calculated to wet fully, so its value is just twice silver's surface energy. The other structures are unchecked, as are films of Sb, Bi and compounds.", "properties": {"work of adhesion": {"bar": "missed, with an error in a change of 1.30 J/m² where at most 0.45 was allowed, on 4 independent changes where 8 were needed", "least_change_taken_as_resolved": "1.5 J/m²"}}}, "known_limit": "The work to part is the strained film's, while the metal's surface energy is the unstrained one. The contact angle, the cap on the work of adhesion and any interface energy therefore mix the two, and may be biased where the strain changes the film's area by over 5%, as it does in this cell. The size of that bias wasn't calculated.", "warnings": ["This face's ending names its highest atoms, or an ionic crystal's highest cation, which needn't make up its whole outer plane.", "The film is perfectly ordered, and none of its elements is let gather at a face. Its contact angle is only formal."], "work_of_adhesion_J_per_m2": 4.0, "work_to_part_J_per_m2": 4.48, "work_to_part_before_sides_relax_J_per_m2": 4.87, "work_to_part_by_PET_MAD_J_per_m2": 3.88, "given_back_as_sides_relax_J_per_m2": {"film": 0.26, "ceramic": 0.13}, "contact_angle_degrees": 0, "metal_surface_energy_J_per_m2": 2.0, "ceramic_surface_energy_mean_of_both_faces_J_per_m2": 2.78, "first_layer_above_highest_ceramic_atom_angstrom": 2.19, "first_layer_to_nearest_ceramic_atom": {"Al–Al": {"least_angstrom": 7.2, "mean_angstrom": 7.21, "film_atoms": 6, "film_atoms_near_the_least": 6, "near_means_within_angstrom": 0.35}, "Al–Ta": {"least_angstrom": 2.76, "mean_angstrom": 2.78, "film_atoms": 6, "film_atoms_near_the_least": 6, "near_means_within_angstrom": 0.35}, "Al–C": {"least_angstrom": 3.64, "mean_angstrom": 3.73, "film_atoms": 6, "film_atoms_near_the_least": 6, "near_means_within_angstrom": 0.35}, "Ni–Al": {"least_angstrom": 7.09, "mean_angstrom": 7.19, "film_atoms": 6, "film_atoms_near_the_least": 6, "near_means_within_angstrom": 0.35}, "Ni–Ta": {"least_angstrom": 2.49, "mean_angstrom": 2.55, "film_atoms": 6, "film_atoms_near_the_least": 6, "near_means_within_angstrom": 0.35}, "Ni–C": {"least_angstrom": 3.54, "mean_angstrom": 3.82, "film_atoms": 6, "film_atoms_near_the_least": 3, "near_means_within_angstrom": 0.35}}, "in_the_top_angstrom_of_a_cell_of_the_bare_face": "1 Ta", "area_angstrom2": 65.2, "film_principal_strains": [0.0126, -0.0699], "angle_as_laid_between_film_shortest_in_plane_bond_and_face_shortest_repeat_degrees": 27.0, "k_mesh": [5, 2, 1], "crystals": ["Ta₂AlC is indexed in P63/mmc, with a = 3.069 Å, c = 13.909 Å, as DFT relaxed it. It started from the Materials Project's entry mp-1025441, which PET-MAD relaxed first.", "NiAl is indexed in Pm-3m, with a = 2.857 Å, as DFT relaxed it. It started from the Crystallography Open Database's entry 9008802, which PET-MAD relaxed first."], "structure_relaxed_by_PET_MAD": {"cell_angstrom": [[-0.0, 5.315, 0.0], [-12.275, 0.0, 0.0], [0.0, 0.0, 31.31]], "elements": ["Al", "Al", "Al", "Al", "Al", "Al", "Al", "Al", "Ta", "Ta", "Ta", "Ta", "Ta", "Ta", "Ta", "Ta", "C", "C", "C", "C", "C", "C", "C", "C", "Ta", "Ta", "Ta", "Ta", "Ta", "Ta", "Ta", "Ta", "Al", "Al", "Al", "Al", "Al", "Al", "Al", "Al", "Ta", "Ta", "Ta", "Ta", "Ta", "Ta", "Ta", "Ta", "C", "C", "C", "C", "C", "C", "C", "C", "Ta", "Ta", "Ta", "Ta", "Ta", "Ta", "Ta", "Ta", "Al", "Al", "Al", "Al", "Al", "Al", "Ni", "Ni", "Ni", "Ni", "Ni", "Ni", "Al", "Al", "Al", "Al", "Al", "Al", "Ni", "Ni", "Ni", "Ni", "Ni", "Ni", "Al", "Al", "Al", "Al", "Al", "Al", "Ni", "Ni", "Ni", "Ni", "Ni", "Ni", "Al", "Al", "Al", "Al", "Al", "Al", "Ni", "Ni", "Ni", "Ni", "Ni", "Ni"], "positions_angstrom": [[-9.209, 1.773, 5.5], [-10.743, 4.431, 5.5], [-6.14, 1.773, 5.5], [-7.674, 4.431, 5.5], [-3.071, 1.773, 5.5], [-4.606, 4.431, 5.5], [-0.003, 1.773, 5.5], [-1.537, 4.431, 5.5], [-7.677, 0.889, 7.719], [-9.212, 3.547, 7.719], [-4.609, 0.889, 7.719], [-6.143, 3.547, 7.719], [-1.54, 0.889, 7.719], [-3.074, 3.547, 7.719], [-10.746, 0.889, 7.719], [-0.006, 3.547, 7.719], [-9.209, 0.002, 8.976], [-10.743, 2.659, 8.976], [-6.14, 0.002, 8.976], [-7.675, 2.659, 8.976], [-3.072, 0.002, 8.976], [-4.606, 2.659, 8.976], [-0.003, 0.002, 8.976], [-1.537, 2.659, 8.976], [-9.206, 1.772, 10.237], [-10.74, 4.429, 10.237], [-6.137, 1.772, 10.237], [-7.672, 4.429, 10.237], [-3.069, 1.772, 10.237], [-4.603, 4.429, 10.237], [0.0, 1.772, 10.237], [-1.534, 4.429, 10.237], [-7.694, 0.884, 12.485], [-9.221, 3.538, 12.49], [-4.608, 0.886, 12.477], [-6.15, 3.547, 12.481], [-1.521, 0.884, 12.485], [-3.066, 3.547, 12.481], [-10.745, 0.885, 12.491], [0.005, 3.539, 12.489], [-9.221, 1.768, 14.747], [-10.741, 4.442, 14.752], [-6.146, 1.774, 14.712], [-7.677, 4.424, 14.726], [-3.062, 1.774, 14.712], [-4.604, 4.438, 14.711], [-12.261, 1.769, 14.746], [-1.531, 4.424, 14.727], [-9.222, 5.326, 16.008], [-10.74, 2.638, 16.026], [-6.148, 5.306, 15.981], [-7.645, 2.663, 16.002], [-3.057, 5.306, 15.98], [-4.603, 2.667, 15.947], [-12.258, 5.326, 16.007], [-1.56, 2.663, 16.003], [-7.674, 0.889, 17.221], [-9.198, 3.54, 17.202], [-4.602, 0.887, 17.178], [-6.082, 3.55, 17.282], [-1.53, 0.888, 17.222], [-3.124, 3.55, 17.28], [-10.74, 0.884, 17.419], [-12.282, 3.541, 17.203], [-12.758, 4.858, 19.576], [-8.713, 4.857, 19.574], [-16.873, 4.763, 19.535], [-12.716, 7.432, 19.555], [-8.754, 7.433, 19.554], [-16.873, 7.533, 19.565], [-14.896, 6.143, 19.543], [-10.735, 6.126, 19.928], [-6.577, 6.143, 19.543], [-14.697, 3.465, 19.678], [-10.735, 3.506, 19.515], [-6.774, 3.465, 19.683], [-14.83, 4.819, 21.696], [-10.736, 4.775, 21.778], [-6.643, 4.819, 21.698], [-14.831, 7.457, 21.705], [-10.737, 7.503, 21.763], [-6.642, 7.456, 21.707], [-12.773, 6.141, 21.707], [-8.7, 6.141, 21.707], [-16.874, 6.137, 21.633], [-12.8, 3.48, 21.668], [-8.674, 3.48, 21.667], [-16.874, 3.484, 21.698], [-12.782, 4.81, 23.79], [-8.69, 4.81, 23.79], [-16.874, 4.81, 23.79], [-12.782, 7.468, 23.79], [-8.69, 7.468, 23.79], [-16.874, 7.468, 23.79], [-14.828, 6.139, 23.79], [-10.736, 6.139, 23.79], [-6.645, 6.139, 23.79], [-14.828, 3.481, 23.79], [-10.736, 3.481, 23.79], [-6.645, 3.481, 23.79], [-14.828, 4.81, 25.81], [-10.736, 4.81, 25.81], [-6.645, 4.81, 25.81], [-14.828, 7.468, 25.81], [-10.736, 7.468, 25.81], [-6.645, 7.468, 25.81], [-12.782, 6.139, 25.81], [-8.69, 6.139, 25.81], [-16.874, 6.139, 25.81], [-12.782, 3.481, 25.81], [-8.69, 3.481, 25.81], [-16.874, 3.481, 25.81]]}, "structure_relaxed_by_DFT": {"cell_angstrom": [[-0.0, 5.315, 0.0], [-12.275, 0.0, 0.0], [0.0, 0.0, 31.31]], "elements": ["Al", "Al", "Al", "Al", "Al", "Al", "Al", "Al", "Ta", "Ta", "Ta", "Ta", "Ta", "Ta", "Ta", "Ta", "C", "C", "C", "C", "C", "C", "C", "C", "Ta", "Ta", "Ta", "Ta", "Ta", "Ta", "Ta", "Ta", "Al", "Al", "Al", "Al", "Al", "Al", "Al", "Al", "Ta", "Ta", "Ta", "Ta", "Ta", "Ta", "Ta", "Ta", "C", "C", "C", "C", "C", "C", "C", "C", "Ta", "Ta", "Ta", "Ta", "Ta", "Ta", "Ta", "Ta", "Al", "Al", "Al", "Al", "Al", "Al", "Ni", "Ni", "Ni", "Ni", "Ni", "Ni", "Al", "Al", "Al", "Al", "Al", "Al", "Ni", "Ni", "Ni", "Ni", "Ni", "Ni", "Al", "Al", "Al", "Al", "Al", "Al", "Ni", "Ni", "Ni", "Ni", "Ni", "Ni", "Al", "Al", "Al", "Al", "Al", "Al", "Ni", "Ni", "Ni", "Ni", "Ni", "Ni"], "positions_angstrom": [[-9.209, 1.773, 5.5], [-10.743, 4.431, 5.5], [-6.14, 1.773, 5.5], [-7.674, 4.431, 5.5], [-3.071, 1.773, 5.5], [-4.606, 4.431, 5.5], [-0.003, 1.773, 5.5], [-1.537, 4.431, 5.5], [-7.677, 0.889, 7.719], [-9.212, 3.547, 7.719], [-4.609, 0.889, 7.719], [-6.143, 3.547, 7.719], [-1.54, 0.889, 7.719], [-3.074, 3.547, 7.719], [-10.746, 0.889, 7.719], [-0.006, 3.547, 7.719], [-9.209, 0.002, 8.976], [-10.743, 2.659, 8.976], [-6.14, 0.002, 8.976], [-7.675, 2.659, 8.976], [-3.072, 0.002, 8.976], [-4.606, 2.659, 8.976], [-0.003, 0.002, 8.976], [-1.537, 2.659, 8.976], [-9.206, 1.772, 10.237], [-10.74, 4.429, 10.237], [-6.137, 1.772, 10.237], [-7.672, 4.429, 10.237], [-3.069, 1.772, 10.237], [-4.603, 4.429, 10.237], [0.0, 1.772, 10.237], [-1.534, 4.429, 10.237], [-7.673, 0.865, 12.456], [-9.207, 3.526, 12.458], [-4.602, 0.876, 12.454], [-6.132, 3.523, 12.451], [-1.532, 0.865, 12.456], [-3.072, 3.523, 12.451], [-10.74, 0.866, 12.454], [0.002, 3.526, 12.459], [-9.22, 1.735, 14.685], [-10.741, 4.414, 14.695], [-6.149, 1.747, 14.682], [-7.657, 4.395, 14.683], [-3.057, 1.746, 14.682], [-4.604, 4.395, 14.674], [-12.262, 1.735, 14.686], [-1.55, 4.395, 14.683], [-9.221, 5.297, 15.94], [-10.741, 2.61, 15.96], [-6.138, 5.265, 15.948], [-7.658, 2.624, 15.956], [-3.069, 5.265, 15.948], [-4.604, 2.631, 15.911], [-12.262, 5.296, 15.939], [-1.549, 2.623, 15.956], [-7.686, 0.841, 17.171], [-9.206, 3.515, 17.135], [-4.604, 0.856, 17.129], [-6.088, 3.497, 17.252], [-1.52, 0.841, 17.173], [-3.118, 3.497, 17.251], [-10.741, 0.856, 17.359], [-12.276, 3.515, 17.134], [-12.755, 4.884, 19.532], [-8.718, 4.884, 19.532], [-16.875, 4.786, 19.514], [-12.734, 7.462, 19.516], [-8.739, 7.463, 19.516], [-16.875, 7.56, 19.529], [-14.918, 6.186, 19.462], [-10.736, 6.173, 19.859], [-6.557, 6.186, 19.459], [-14.693, 3.521, 19.642], [-10.738, 3.536, 19.378], [-6.78, 3.521, 19.646], [-14.83, 4.858, 21.637], [-10.737, 4.807, 21.701], [-6.643, 4.858, 21.638], [-14.83, 7.49, 21.638], [-10.737, 7.539, 21.698], [-6.643, 7.49, 21.639], [-12.77, 6.174, 21.67], [-8.704, 6.174, 21.669], [-16.874, 6.173, 21.578], [-12.802, 3.514, 21.618], [-8.671, 3.514, 21.619], [-16.874, 3.518, 21.663], [-12.782, 4.839, 23.745], [-8.69, 4.839, 23.745], [-16.874, 4.839, 23.745], [-12.782, 7.496, 23.745], [-8.69, 7.496, 23.745], [-16.874, 7.496, 23.745], [-14.828, 6.168, 23.745], [-10.736, 6.168, 23.745], [-6.645, 6.168, 23.745], [-14.828, 3.51, 23.745], [-10.736, 3.51, 23.745], [-6.645, 3.51, 23.745], [-14.828, 4.839, 25.766], [-10.736, 4.839, 25.766], [-6.645, 4.839, 25.766], [-14.828, 7.496, 25.766], [-10.736, 7.496, 25.766], [-6.645, 7.496, 25.766], [-12.782, 6.168, 25.766], [-8.69, 6.168, 25.766], [-16.874, 6.168, 25.766], [-12.782, 3.51, 25.766], [-8.69, 3.51, 25.766], [-16.874, 3.51, 25.766]]}, "work_of_adhesion_is_capped": "The calculated work to part is larger than the metal's own work of cohesion, so the work of adhesion is the latter. The work to part is the interface's, and a margin of under about 0.1 J/m² doesn't settle which would break first.", "notes_on_the_results": {"warnings": ["The ceramic's top, from which the height is taken, is at its highest Ta, and 0.20 Å above the bare face's. Of the atoms in its outer 1 Å, 1 of 8 Ta has risen by 0.20 Å. The rest have kept their heights within 0.1 Å."]}, "run_times": ["search of a film's placings with PET-MAD (112 atoms): 73 s on 16 vCPUs (AMD EPYC).", "r²SCAN+rVV10 relaxation of a slab, 5 runs (48 to 112 atoms): 39 to 189 s each on 16 vCPUs (AMD EPYC)."]}